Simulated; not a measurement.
{"formula": "Y8C3OSe4", "space_group": "R-3m", "property": "plasma frequency and Fermi velocity", "method": {"name": "r²SCAN", "program": "The DFT code and BoltzTraP2 26.3.1", "known_error": "In our tests on 28 metals, its plasma frequencies missed the measured ones by 13% in the median and were mostly too high, most of all in the magnets Fe and FeSn, at 1.7 and 2.6 times the measured."}, "notes": ["BoltzTraP2 interpolated the bands from 85 irreducible k-points. The sums over the Fermi surface are at 300 K, without spin–orbit coupling. The plasma frequency is Drude's, unscreened. All electrons are taken to have one mean free path λ, which isn't calculated. Correlations that make electrons heavier are left out."], "values": {"plasma_frequency_eV": 3.43, "rms_fermi_velocity_1e5_m_per_s": 5.87, "resistivity_times_mean_free_path_1e-16_ohm_m2": 25.6, "lowest_plasma_frequency_eV": 2.92, "highest_plasma_frequency_eV": 3.66, "resistivity_times_mean_free_path_along_best_axis_1e-16_ohm_m2": 23.3, "resistivity_times_mean_free_path_along_worst_axis_1e-16_ohm_m2": 32.1}, "structure": {"cell": {"a": 7.481, "c": 19.541}, "sites": [["Y", "6c", 0, 0, 0.2354], ["Y", "18h", 0.1632, 0.8368, 0.0988], ["C", "9d", 0.5, 0, 0.5], ["O", "3b", 0, 0, 0.5], ["Se", "3a", 0, 0, 0], ["Se", "9e", 0.5, 0, 0]], "relaxed_in": "r²SCAN", "starting_structure": "a calculated one from the Alexandria database"}, "ground_state": {"method": "r²SCAN", "program": "dft", "energy_above_hull_meV_per_atom": 23, "magnetic_order": "none"}, "notes_on_the_results": {"notes": ["The plasma frequency is 3.66 eV in the ab plane and 2.92 along c, with a root mean square of 3.43. On their own k-mesh, these sums have 0.26 states per eV and atom at the Fermi level.", "The resistivity times λ is 23.3 × 10⁻¹⁶ Ω m² in the ab plane and 32.1 along c, with a harmonic mean of 25.6."]}, "run_times": {"this_property": ["r²SCAN single point with band energies, 3 runs (16 atoms, 162 k-points): from 10 s (bands at 40 k-points) to 40 s (bands at 320 k-points) on 16 vCPUs (AMD EPYC), summing to 64 s.", "BoltzTraP2, band interpolation and Boltzmann transport, 2 runs (16 atoms, 3 bands): 2 s (85 irreducible k-points) and 3 s (40 irreducible k-points) on 4 vCPUs (Intel Xeon).", "Together these used 17 vCPU-minutes."]}}